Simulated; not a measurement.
{"formula": "BaV2F6", "space_group": "P-31m", "property": "band gap", "method": {"name": "HSE06, without phonons or spin–orbit coupling", "program": "dft", "known_error": "In our tests on 44 magnetic insulators of 3d metals, HSE06 missed the measured gap, mostly an edge of absorption, by 0.7 eV on average, and was usually too wide."}, "notes": ["Excitations within a partly filled d shell can absorb light far below this gap.", "The remaining notes are on the crystal's structure and ground state.", "r²SCAN+U can choose the wrong magnetic order, or give one to a crystal that really has none."], "structure": {"cell": {"a": 5.463, "c": 5.656}, "sites": [["Ba", "1a", 0, 0, 0], ["V", "2d", "1/3", "2/3", 0.5], ["F", "6k", 0.3648, 0, 0.2957]], "relaxed_in": "r²SCAN+U (U = 1 eV on V)", "starting_structure": "a calculated one from the Alexandria database"}, "values": {"band_gap_eV": 3.44, "gap_type": "indirect, but nearly direct", "valence_top_at": "A", "conduction_bottom_at": "Γ", "least_direct_gap_eV": 3.47, "least_direct_gap_at": "Γ", "sizes_of_the_largest_moments_within_atomic_spheres_μB": {"V": 2.29}}, "ground_state": {"method": "r²SCAN+U", "program": "dft", "energy_above_hull_meV_per_atom": 27, "band_gap_eV": 2.48, "magnetic_order": "antiferromagnetic"}, "run_times": {"this_property": ["HSE06 single point with band energies (9 atoms, 4×4×4 k-mesh, bands at 1 k-point, spin-polarised): 34 s on 16 vCPUs (AMD EPYC)."]}}